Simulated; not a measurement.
{"formula": "Na2AgPaCl8", "space_group": "P2/m", "property": "refractive index and optical absorption", "method": {"name": "r²SCAN+rVV10 by independent particles, moved to HSE06's gap, without excitons, local fields, phonons or spin–orbit coupling", "program": "dft", "known_error": "In our tests on 54 crystals with direct gaps over 1.2 eV, it missed the refractive index measured below the gap by 3% on average, while Abbe numbers were about a quarter too high, and absorption near the edge was often only half the measured."}, "notes": ["The onsets share the error of HSE06's gap. In our three tests on gaps that end in an empty f level, HSE06 without spin–orbit coupling lay 0 to 1.1 eV above the measured optical gap.", "Coordinates of k are in the reciprocal axes of the conventional cell.", "The remaining notes are on the crystal's structure and ground state.", "Few compounds of Pa have been made, so a missing competing phase is likelier than usual.", "Where empty 5f levels set the gap, that in r²SCAN+rVV10 can be far narrower than a hybrid functional's, and we haven't tested it against measurement.", "With spin–orbit coupling a gap in r²SCAN+rVV10 is usually too narrow, so it needn't be nearer the real one than the gap without."], "caution": "Some of these results are doubtful; see the notes after them.", "structure": {"cell": {"a": 6.055, "b": 8.529, "c": 6.389, "beta": 94.02}, "sites": [["Na", "2i", 0, 0.2229, 0], ["Ag", "1g", 0.5, 0, 0.5], ["Pa", "1h", 0.5, 0.5, 0.5], ["Cl", "2m", 0.2429, 0, 0.193], ["Cl", "2n", 0.2394, 0.5, 0.1638], ["Cl", "4o", 0.2658, 0.288, 0.6563]], "relaxed_in": "r²SCAN+rVV10", "starting_structure": "a calculated one from the Alexandria database"}, "values": {"refractive_index_at_long_wavelengths": 1.79, "electronic_permittivity": 3.21, "refractive_index_at_589_nm": 1.88, "refractive_index_at_589_nm_by_polarisation": {"at 39° from a": 1.8, "at 43° from c": 1.84, "along b": 2.0}, "birefringence_at_long_wavelengths": 0.094, "birefringence_at_589_nm": 0.203, "abbe_number": null, "onset_of_direct_absorption_at_1_per_μm_eV": 2.39, "onset_above_band_gap_eV": 0.33, "onset_of_direct_absorption_at_10_per_μm_eV": 3.57, "direct_absorption_at_589_nm_per_μm": 0.025, "efficiency_of_an_ideal_solar_cell_0.5_μm_thick_by_direct_absorption_percent": 11.1}, "ground_state": {"method": "r²SCAN+rVV10", "program": "dft", "energy_above_hull_meV_per_atom": 60, "magnetic_order": "none"}, "notes_on_the_results": {"notes": ["Every transition is moved up by 1.31 eV, which makes the least direct gap 2.08 eV, as in HSE06. That is also its band gap, to within 0.02 eV.", "The transition across r²SCAN+rVV10's least direct gap, at the zone-boundary point k = (0.5, 0.5, 0), is forbidden or nearly so: its Kane energy 2|p|²/m is under 0.01 eV. No transition at that point up to 3.0 eV higher has a mean Kane energy of 1 eV.", "Direct absorption that is under 1 per μm, but can still matter in a thick piece, begins at the least direct gap of 2.08 eV.", "Some polarisation reaches 1 per μm at 2.38 eV, and each has done so by 3.41 eV. But they don't all reach it at once until 3.71 eV.", "Up to 9 eV, the mean ε₂, smoothed by 0.1 eV, has 8 peaks, of which the lowest in energy and the most prominent are 0.63 at 2.5 eV, 1.9 at 5.1 eV, 3.5 at 7.5 eV and 3.6 at 8.4 eV.", "Light of 589 nm lies above the direct gap, so the index there is the real part of a complex one, which we haven't tested and which can change fast with the wavelength. The mean index doesn't rise from 656 nm to 486, where it is 1.85 and 1.84, so it has no Abbe number.", "Sunlight (AM1.5G) offers 13.1 mA/cm² above the band gap of 2.07 eV, of which a film 500 nm thick on a mirror, with no reflection at its front, absorbs 6.9. With only the radiative loss of a perfect absorber with that gap, a film's efficiency would be 11.1%. That is as uncertain as the absorption near the edge.", "The shift exceeds the gap that it corrects, so the strength of the absorption near the edge is uncertain. If p, d or f levels of Pa form a band edge, spin–orbit coupling mixes them, which can brighten a weak or forbidden transition, though not one that parity forbids, and can shrink the spread between polarisations. r²SCAN+rVV10 misplaces the f levels of Pa, so the transitions from or to them are unreliable.", "Spin–orbit coupling, which is left out, narrows the least direct gap by 0.19 eV, and may move the onsets by as much. The absorption at 589 nm could then be much stronger."]}, "run_times": {"this_property": ["HSE06 single point with band energies (12 atoms, 48 k-points, bands at 6 k-points): 3.8 min on 16 vCPUs (Intel Xeon).", "r²SCAN+rVV10 single point with independent-particle optics (12 atoms, 96 k-points, 24-point k-mesh for the optics, 124 bands, k·p interpolation between the k-points): 32 s on 16 vCPUs (Intel Xeon).", "r²SCAN+rVV10 single point with independent-particle optics (12 atoms, 96 k-points, 1 k-point for the optics, 31 empty bands): 32 s on 16 vCPUs (Intel Xeon).", "Together these used 77 vCPU-minutes."]}}